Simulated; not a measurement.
{"property": "capture of carriers at a defect's level", "host": "monoclinic HfO₂", "formula": "HfO2", "space_group": "P2_1/c", "defect": "Nb on a site of Hf next to Sr on a site of Hf", "symbol": "Nb_Hf–Sr_Hf", "level": "(+2/+1)", "series": ["Capture at the levels of Nb_Hf–Sr_Hf in monoclinic HfO₂", "Capture at the (+2/+1) level of Nb_Hf in monoclinic HfO₂, alone and with a neighbouring defect", "Capture at the (+2/+1) level of Sr_Hf in monoclinic HfO₂, alone and with a neighbouring defect"], "method": "Every value is calculated by DFT, and not measured, in our plane-wave PAW DFT code. Each is under its method's name: the screened hybrid HSE06; DD-r²SCAN, which is r²SCAN with a share of 1/ε∞ = 0.22 of unscreened exact exchange; the middle-range hybrid HISS; or plain r²SCAN, whose gap is too narrow. The cell has 144 sites, on r²SCAN's lattice, with one mean-value k-point and smooth cutoffs centred on 510 eV (HSE06 and HISS) and 540 eV (DD-r²SCAN and r²SCAN). Each charge's start came from a search of many sites, shapes and spins in r²SCAN and HSE06, on an earlier build. HSE06 relaxed those starts. To find two states that a downhill path joins, one charge's structure is then given the other charge and relaxed. Each method relaxed both states at those spins, and followed each along the line through the minima, with closed shells kept unpolarised. Lower electronic states were searched for at both minima's structures, and not at the other points. The points take a looser SCF tolerance than the default, which moved a test's energy by under 0.2 meV. Where the carrier leaves its orbital on the defect, the difference of the two curves is extended as a straight line. Levels have Kumagai and Oba's correction (Phys. Rev. B 89, 195205), and count from that method's own band edges. The ions beyond the cell are added, as a second vibration that a point charge displaces, to the relaxation energies, Huang–Rhys factors, light, barriers and cross-sections. Cross-sections follow Alkauskas, Yan and Van de Walle (Phys. Rev. B 90, 075202), on each method's anharmonic curves. All take HSE06's electron–phonon coupling with the bands within 26 meV of the edge, uncorrected for the cell's charge, and a point charge's Sommerfeld factor at HSE06's harmonic mean mass. That analysis is by our own code. There is no spin–orbit coupling, dispersion term, vibrational entropy or narrowing of the gap by vibrations.", "lab_check": {"result": "This kind missed most of the marks that were set before it was compared with measurements. Only its levels passed. The figures are HSE06's, mostly for Si, Ge and GaN, and no gate oxide or silicon nitride was checked.", "levels": "Passed in HSE06 and DD-r²SCAN, and missed in the other two. 55 of 57 were found, and missed by 0.13 eV on average (10% of the gap), and by up to 0.67. DD-r²SCAN's missed by 0.13, HISS's by 0.18 and r²SCAN's by 0.28. Differences within a host missed by 0.14 eV, which is 90% of their mean size, though those over 0.2 eV had the right sign in 93% of pairs. The only three in oxides (Ga₂O₃ and ZnO) were all about 0.4 eV too shallow (34 to 71% of their depth). HSE06's gaps of GaN and AlN are 8% too narrow, and the other hybrids' 5 to 16% too wide. Oxides' gaps may be further off.", "relaxation_energies": "Missed. 20 were too large by 0.17 eV on average (53% of the measured mean), as an offset and not a factor, and the other hybrids' were larger still. In GaN about 0.07 eV of that comes from how the measured ones are defined. Changes within a host were good to 28%, and those over 0.1 eV had the right sign in 96% of pairs. Ten phonon energies were 37% too low, largely as they leave out the ions beyond the cell.", "light": "Missed. All 16 energies were too low, by 0.45 eV on average (17%; DD-r²SCAN's missed by 12% and HISS's by 11%) and by up to 1.3 in ZnO, though changes over 0.2 eV within a host all had the right sign. Ten widths in GaN were within 11% on average, but their order was unreliable.", "cross_sections": "Missed badly. 30 of 44 got a value. The 16 that release under three times their relaxation energy were off by a median factor of 10, and by up to 10⁵. The other 14 were off by a median factor of about 6,000, and by up to 10¹⁰ or more, nearly all too low, as were all 7 at attractive centres.", "barriers": "Missed. The cross-sections' own had a value for only 11, which missed by 0.02 eV on average, or as much as their size. Of the 16 classical barriers on the curves, 8 were under 0.1 eV, and the rest were 0.12 to 2.3 eV. So a high barrier or a small cross-section here doesn't show that the real capture is slow."}, "known_error": "A random sample, of 69 levels of 25 defects, was repeated in HSE06 in a cell about twice as large, at one k-point. In gaps over 2 eV the levels moved by 0.3% of the gap on average, the relaxation energies by 1.5% of their mean and the barriers by 5% of theirs. In narrower gaps those were 1.3%, 7% and 27%, the last mostly in a few cases. Cross-sections typically moved under twofold, but at worst by over 10⁵ (in Ge). By the later, fuller set of those repeats, about one in nine distances between the minima, and one in seven Huang–Rhys factors, moved by 10% or more. Searching 26 crossings in all coordinates changed their barriers by about 20% of their mean, and lowered 5 by over 0.1 eV. In a small cell, VASP's HSE06 repeated 172 sums of the two relaxation energies to 0.3% of their mean in the wider gaps, and to 0.5% in the narrower. In one more it ended in another electronic state, and was 55% higher. A barrier that rests on an extended curve is rough. Searching 61 defects again, with three times the random moves, found a lower state at 7 of their 183 stable charges (4%).", "definitions": "Q is the mass-weighted distance along the straight line from the higher charge's minimum (x = 0) to the lower's (x = 1). A charge's relaxation energy is its energy at the other's structure above its own minimum. Its phonon energy is from the cell's curvature along Q about that minimum, and its Huang–Rhys factor counts the phonons in its relaxation. A barrier on the curves is the least classical energy at which the two states meet, with the carrier at its band's edge. Tunnelling or a crossing off the line can make a real activation energy far lower, and a repulsive centre's field adds to it. Marcus's is (released − λ)²/4λ, for the mean relaxation energy λ, where the two are within twofold. A capture is inverted if it releases more than the final charge's relaxation energy. Light's energies are vertical ones, between the level and that band's edge. They're given where they lie in the gap and both charges keep the carrier on the defect, and don't show that it glows. A width is at half height, for a Gaussian. It takes one vibration along the line for all those in the cell, and so is narrower than they would give wherever soft and stiff ones both take part. A cross-section is for direct capture by many phonons alone, into one final structure, and is the coefficient over √(3kT/m), with the density-of-states mass. It leaves out capture through excited or hydrogen-like states, other vibrations, Auger capture and light, so a real one can be far larger. The carrier is taken to be in its band, though many oxides trap holes by themselves. A host's atom between the sites, with an empty site beside it, has sometimes just swung aside by about 1 Å, with its bonds whole. A small v is a vacancy.", "notes_with_values_in_HSE06_unless_they_name_another_method": ["In this host HSE06 traps a hole with no defect, about 0.11 eV from its band's edge. So a defect binds one only by as much as its level is deeper than that.", "Some of these results are doubtful; see the notes after them."], "band_gap_eV": {"HSE06": 5.72, "DD-r²SCAN": 6.58, "HISS": 6.58, "r²SCAN": 4.59}, "level_above_valence_band_eV": {"HSE06": 0.35, "DD-r²SCAN": 0.82, "HISS": 0.84, "r²SCAN": -0.22}, "distance_between_the_minima_u½Å": {"HSE06": 3.05, "DD-r²SCAN": 3.09, "HISS": 3.2, "r²SCAN": 2.67}, "longest_move_of_an_atom_Å": {"HSE06": 0.32, "DD-r²SCAN": 0.26, "HISS": 0.17, "r²SCAN": 0.28}, "part_of_each_relaxation_energy_from_ions_beyond_the_cell_eV": 0.28, "states": [{"charge": 2, "net_spin_μB": 1, "structure_in_HSE06": "One O lies between the sites, with 1 O at 1.44 Å, 2 Hf at 2.08 to 2.76 Å and 1 Sr at 2.56 Å. One Sr lies on a 7-fold site of Hf, with 7 O at 2.29 to 2.56 Å. One Nb lies on a 7-fold site of Hf, with 6 O at 1.82 to 2.23 Å. A 3-fold site of O is empty, 1.54 Å from the O, 1.81 Å from the Sr and 2.39 Å from the Nb.", "relaxation_is_a_rough_one_from_an_extended_curve_in": "HSE06, DD-r²SCAN and r²SCAN", "relaxation_energy_eV": {"HSE06": 1.2, "DD-r²SCAN": 1.21, "HISS": 1.33, "r²SCAN": 0.89}, "phonon_energy_meV": {"HSE06": 30, "DD-r²SCAN": 30, "HISS": 30, "r²SCAN": 23}, "Huang_Rhys_factor": {"HSE06": 34.0, "DD-r²SCAN": 34.0, "HISS": 38.0, "r²SCAN": 30.0}}, {"charge": 1, "net_spin_μB": 0, "structure_in_HSE06": "One O lies between the sites, with 1 O at 1.44 Å, 2 Hf at 2.08 to 2.76 Å and 1 Sr at 2.57 Å. One Sr lies on a 7-fold site of Hf, with 7 O at 2.26 to 2.57 Å. One Nb lies on a 7-fold site of Hf, with 6 O at 1.82 to 2.19 Å. A 3-fold site of O is empty, 1.55 Å from the O, 1.82 Å from the Sr and 2.38 Å from the Nb.", "relaxation_energy_eV": {"HSE06": 1.43, "DD-r²SCAN": 1.43, "HISS": 1.45, "r²SCAN": 1.13}, "phonon_energy_meV": {"HSE06": 31, "DD-r²SCAN": 32, "HISS": 32, "r²SCAN": 30}, "Huang_Rhys_factor": {"HSE06": 40.0, "DD-r²SCAN": 39.0, "HISS": 40.0, "r²SCAN": 31.0}}], "electron_capture": {"reaction": "Nb_Hf–Sr_Hf(+2) + e⁻ → Nb_Hf–Sr_Hf(+1)", "centre": "attractive", "energy_released_eV": {"HSE06": 5.37, "DD-r²SCAN": 5.76, "HISS": 5.73, "r²SCAN": 4.81}, "barrier_rests_on_an_extended_curve_in": "HSE06 and r²SCAN", "barrier_on_the_curves_eV": {"DD-r²SCAN": "over 2.5", "HISS": "over 2.5"}, "Marcus's_barrier_eV": {"HSE06": "over 2.5", "DD-r²SCAN": "over 2.5", "HISS": "over 2.5", "r²SCAN": "over 2.5"}, "emitted_light_eV": {"HSE06": 3.93, "DD-r²SCAN": 4.33, "HISS": 4.29, "r²SCAN": 3.68}, "its_width_at_0_K_eV": {"HSE06": 0.6, "DD-r²SCAN": 0.58, "HISS": 0.57, "r²SCAN": 0.59}, "doubts_on_the_cross_section": "In HSE06 the capture releases over three times its relaxation energy, where one vibration gives far too little, and other routes usually take over. An attractive centre often captures much faster through its hydrogen-like states.", "direct_multiphonon_cross_section_at_300_K_cm²": {"HSE06": "under 1e-24", "DD-r²SCAN": "under 1e-24", "HISS": "under 1e-24", "r²SCAN": "under 1e-24"}, "in_HSE06": {"coupling_eV_per_u½Å": 0.0084, "coupling_taken_at": "Nb_Hf–Sr_Hf(+2)", "Sommerfeld_factor_at_300_K": 21.0}}, "hole_capture": {"reaction": "Nb_Hf–Sr_Hf(+1) + h⁺ → Nb_Hf–Sr_Hf(+2)", "centre": "repulsive", "energy_released_eV": {"HSE06": 0.35, "DD-r²SCAN": 0.82, "HISS": 0.84, "r²SCAN": -0.22}, "barrier_rests_on_an_extended_curve_in": "HSE06, DD-r²SCAN and r²SCAN", "barrier_on_the_curves_eV": {"DD-r²SCAN": 0.04, "HISS": 0.05}, "Marcus's_barrier_eV": {"HSE06": 0.18, "DD-r²SCAN": 0.05, "HISS": 0.05, "r²SCAN": 0.38}, "absorbed_light_that_frees_the_carrier_eV": {"HSE06": 1.78, "DD-r²SCAN": 2.25, "HISS": 2.29, "r²SCAN": 0.91}, "direct_multiphonon_cross_section_at_300_K_cm²": {"HSE06": 1.9e-19, "DD-r²SCAN": 2.1e-17, "HISS": 1.1e-17, "r²SCAN": 3.4e-23}, "its_range_among_the_hybrids_in_decades": 2.0, "in_HSE06": {"coupling_eV_per_u½Å": 0.041, "coupling_taken_at": "Nb_Hf–Sr_Hf(+2)", "Sommerfeld_factor_at_300_K": 0.0014, "coefficient_at_300_K_cm³_per_s": 1.2e-12, "cross_section_cm²": {"150 K": 1.7e-21, "450 K": 1.8e-18}, "its_activation_energy_near_300_K_eV": 0.16}}, "agreement_between_methods": {"the_level_lies": {"in the gap's lower half": "HSE06, DD-r²SCAN and HISS", "outside the gap": "r²SCAN"}, "the_lower_barrier_on_the_curves_is": {"the hole's": "HSE06, DD-r²SCAN, HISS and r²SCAN"}, "the_electron's_capture_is": {"inverted": "HSE06, DD-r²SCAN, HISS and r²SCAN"}, "the_hole's_capture_is": {"not inverted": "HSE06, DD-r²SCAN, HISS and r²SCAN"}, "range_of_λ_among_the_hybrids_as_percent_of_its_mean": 6}, "atoms_in_HSE06": {"orbital_that_takes_the_carrier": "By Löwdin's projections at x = 0.5 and one k-point, which can make like atoms differ, it has 56% on O10 (mostly p) and 19% on O14 (mostly p), and 8% on the half of the atoms that is furthest from the defect.", "bonds_and_near_distances_that_change_most_Å_from_+2_to_+1": ["O10–O14 2.37 → 2.75", "Hf2–O10 2.230 → 2.049", "Hf3–O10 2.063 → 1.942", "Hf3–O13 2.174 → 2.281", "O10–Sr1 2.350 → 2.264", "Hf3–O16 2.095 → 2.179", "Hf4–O14 2.189 → 2.107"], "columns": "atom | place at x = 0, in Å from the defect's middle | move to x = 1, in Å | moments at x = 0 and 1, in μB | Bader charges likewise", "nearest_atoms": ["O1 | -0.22 -1.48 -0.38 | 0.00 0.00 -0.01 | 0.00 0.00 | -0.68 -0.68", "Sr1 | -1.23 0.83 -0.82 | -0.01 0.00 0.01 | 0.03 0.00 | 1.62 1.61", "Nb1 | 1.12 0.69 1.66 | 0.00 0.02 -0.01 | 0.00 0.00 | 2.88 2.88", "O2 | -0.26 -2.55 -1.34 | 0.01 -0.01 -0.01 | 0.00 0.00 | -0.79 -0.79", "O3 | -0.40 1.63 1.30 | -0.01 0.01 0.01 | 0.00 0.00 | -1.20 -1.21", "O4 | 1.73 2.03 2.90 | 0.00 0.01 0.00 | 0.00 0.00 | -1.31 -1.32", "O5 | -0.04 -0.80 2.13 | 0.00 0.00 -0.01 | 0.00 0.00 | -1.28 -1.29", "O6 | 2.30 -0.40 0.42 | 0.01 -0.01 0.00 | 0.00 0.00 | -1.38 -1.38", "Hf1 | 1.67 -1.64 -1.23 | 0.00 0.00 0.00 | 0.00 0.00 | 2.73 2.72", "O7 | 2.21 -0.41 3.09 | 0.00 0.01 -0.01 | 0.00 0.00 | -1.37 -1.37", "O8 | 2.09 2.15 0.28 | 0.00 -0.01 0.01 | 0.00 0.00 | -1.39 -1.39", "O9 | -2.20 -0.62 -2.30 | 0.00 0.00 -0.01 | 0.00 0.00 | -1.38 -1.39", "O10 | -0.29 2.93 -1.30 | 0.11 -0.22 -0.20 | 0.67 0.00 | -0.91 -1.35", "O11 | -2.64 -0.62 0.51 | -0.02 -0.02 0.01 | 0.01 0.00 | -1.38 -1.38", "Hf2 | -0.99 3.27 -3.39 | 0.04 -0.06 0.06 | 0.01 0.00 | 2.77 2.77", "O12 | 0.18 1.71 -3.98 | 0.04 0.00 -0.10 | 0.02 0.00 | -1.36 -1.36", "Hf3 | 1.63 3.69 -1.18 | -0.14 -0.02 -0.02 | 0.00 0.00 | 2.75 2.75", "O13 | 2.64 4.69 0.47 | 0.01 -0.01 0.02 | 0.00 0.00 | -1.41 -1.41", "O14 | 0.30 5.09 -0.49 | 0.06 0.12 0.02 | 0.21 0.00 | -1.24 -1.36", "O15 | 0.81 4.28 -3.08 | -0.02 0.04 -0.03 | 0.01 0.00 | -1.35 -1.35", "Hf4 | 1.04 5.77 1.45 | 0.00 0.01 -0.01 | 0.01 0.00 | 2.78 2.77", "O16 | 3.12 4.79 -2.15 | -0.02 -0.01 0.00 | 0.00 0.00 | -1.40 -1.41"]}, "curves_in_HSE06": {"columns": "x | Q in u½Å | the cell's energy in eV above its own minimum, of Nb_Hf–Sr_Hf(+2) | of Nb_Hf–Sr_Hf(+1). Brackets mark a point that the curve leaves out, as one charge's electrons are changing their state there or before it, and a dash one that wasn't obtained.", "points": ["-1.53 | -4.67 | 2.615 | (7.518)", "-1.14 | -3.49 | 1.411 | 5.470", "-0.76 | -2.33 | 0.611 | 3.669", "-0.39 | -1.20 | 0.156 | 2.260", "0.00 | 0.00 | 0.000 | 1.149", "0.25 | 0.76 | 0.059 | 0.639", "0.50 | 1.53 | 0.220 | 0.280", "0.75 | 2.29 | (0.438) | 0.069", "1.00 | 3.05 | (0.542) | 0.000", "1.35 | 4.14 | (0.666) | 0.134", "1.75 | 5.36 | (1.095) | 0.590", "2.17 | 6.63 | (1.862) | 1.391", "2.62 | 7.99 | (3.027) | 2.593"]}, "host_crystal": {"primitive_cell_Å": ["5.1136 0.0000 -0.0068", "0.0000 5.1816 0.0000", "-0.8647 0.0000 5.2237"], "supercell_matrix": [[-1, 2, -1], [1, 2, 1], [2, -1, -1]], "nearest_image_Å": 12.4, "means_over_directions_in_r²SCAN": {"optical_permittivity": 4.55, "static_permittivity": 17.6, "mean_longitudinal_optical_phonon_meV": 83}, "masses_of_one_band_and_valley_in_HSE06": {"electron": {"density_of_states": 1.6, "harmonic_mean": 1.3}, "hole": {"density_of_states": 3.1, "harmonic_mean": 2.7}}}, "notes_on_the_results": {"notes_with_values_in_HSE06_unless_they_name_another_method": ["In r²SCAN the level lies outside the gap, so one of the two charges would give up its carrier to a band.", "With no defect, this host traps two holes in HSE06 as an O–O bond, and this level is little deeper than that, if at all. "]}, "run_times": ["HSE06 relaxation and search for lower electronic states in our DFT code, 3 runs (144 atoms): 33 to 47 s each on one H100.", "HSE06 in our DFT code: both charges' relaxations, the points of both curves, and the searches for lower electronic states (144 atoms): 282 s on one H100.", "HSE06 relaxation of the perfect supercell, and band edges in the primitive cell, in our DFT code (144 atoms): 19 s on one H200.", "HSE06 electron–phonon couplings with the band edges in our DFT code (144 atoms): 124 s on one H100.", "DD-r²SCAN in our DFT code: both charges' relaxations, the points of both curves, and the searches for lower electronic states (144 atoms): 354 s on one H100.", "DD-r²SCAN relaxation of the perfect supercell, and band edges in the primitive cell, in our DFT code (144 atoms): 17 s on one H200.", "HISS in our DFT code: both charges' relaxations, the points of both curves, and the searches for lower electronic states (144 atoms): 377 s on one H100.", "HISS relaxation of the perfect supercell, and band edges in the primitive cell, in our DFT code (144 atoms): 49 s on one H200.", "r²SCAN in our DFT code: both charges' relaxations, the points of both curves, and the searches for lower electronic states (144 atoms): 1,244 s on 32 vCPUs (AMD EPYC 9755).", "r²SCAN relaxation of the perfect supercell, and band edges in the primitive cell, in our DFT code (144 atoms): 20 s on 32 vCPUs (AMD EPYC)."]}